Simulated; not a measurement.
{"material": "amorphous Ga₀.₉Hf₀.₁O₁.₅₅ on GaN", "family": "amorphous insulators on GaN and silicon carbide", "design": {"channel": "GaN", "host": "Ga", "guest": "Hf", "share": 0.1, "nitrogen": 0}, "what": "one periodic stack of amorphous Ga₀.₉Hf₀.₁O₁.₅₅ and GaN(0001), with two interfaces", "formula": "Ga164Hf5H18N120O85", "method": "Quenched from the melt with the learned potential PET-MAD, and partly relaxed in r²SCAN with the channel's inner planes held. The barriers use this stack's line-up, HSE06 edges for the channel, and dielectric-dependent PBE0 edges for the vibrating glass. The channel is two mirrored halves, whose backs are capped with hydrogen and face each other across a gap.", "check_against_measurements": {"summary": "Barriers for holes were compared with 18 photoemission values from three groups, mostly of simple oxides on GaN. A change of insulator within one group's values was 0.63 eV off, against 1.03 eV for predicting no change, but among the metal oxides alone it was hardly better than predicting no change. Barriers for electrons failed the same check (1.6 eV off, no better than no change), and oxynitrides, the interface's own dipole and the other properties are unchecked.", "properties": {"barrier for holes": {"bar": "missed, with an error in a change of 0.63 eV, where 0.5 was allowed and predicting no change gives 1.03", "least_change_taken_as_resolved": "0.65 eV"}}, "failed": {"barrier for electrons": "an error in a change of 1.63 eV, against a bar of 0.50 and 1.60 for predicting no change"}}, "known_limit": "Against 12 measured cases on GaN and SiC, ten of this method's conduction edges were within about 0.8 eV, as often high as low. MgO's was about 3 eV too low, and that of an oxide of Al and Ti 1.5 eV too high. So a change in the barrier for electrons between insulators was no better than predicting none.", "caveats": ["By our own rule, a cell is partly crystallised if its cations' strongest Bragg peak is over half a perfect crystal's. Glassy ones have 0.15 to 0.4 of it, and some lie between.", "The hybrid's gaps of these glasses can miss those of real films by about 2 eV either way. Silica's is 9.9 eV against a measured 8.9 (Afanas'ev and Stesmans, 2000), and MgO's barriers on GaN are 2.3 eV for holes and 0.1 for electrons, against a measured 1.2 and 2.8 (Supardan and colleagues, 2019)."], "against_photoemission": "This very pair wasn't compared. In the check's Ga₂O₃ on GaN, the insulator's conduction edge over the channel's valence edge is 0.38 eV below one group's measured value, and the barrier for holes is within 0.1 eV of one group's measured value. This design may miss by another amount.", "quench_ps": 14.4, "partly_crystallised": false, "strongest_bragg_peak_of_the_cations": 0.17, "barriers_ev": {"electrons": 0.236, "holes": 1.481}, "r2scan_gap_at_one_k_point_ev": 2.069, "largest_force_left_ev_angstrom": 0.064, "structure_from_learned_potential": {"lattice_angstrom": [[9.567, 5.524, 0.0], [-9.567, 5.524, 0.0], [0.0, 0.0, 46.397]], "sites_fractional": [["Ga", 0.9962, 0.4975, 0.6037], ["Ga", 0.1632, 0.8294, 0.6043], ["Ga", 0.9969, 0.9977, 0.6045], ["Ga", 0.1631, 0.3293, 0.6063], ["Ga", 0.33, 0.6642, 0.602], ["Ga", 0.3348, 0.1661, 0.6039], ["Ga", 0.4969, 0.4965, 0.6074], ["Ga", 0.6647, 0.8272, 0.6033], ["Ga", 0.4995, 0.9963, 0.6032], ["Ga", 0.6612, 0.3321, 0.6053], ["Ga", 0.8294, 0.6657, 0.6034], ["Ga", 0.83, 0.1674, 0.6032], ["N", 0.1613, 0.663, 0.5903], ["N", 0.3312, 0.9963, 0.5908], ["N", 0.1661, 0.1644, 0.5916], ["N", 0.3295, 0.4951, 0.5918], ["N", 0.4988, 0.8307, 0.5897], ["N", 0.4986, 0.3329, 0.5907], ["N", 0.6594, 0.6592, 0.59], ["N", 0.8301, 0.9995, 0.5906], ["N", 0.6629, 0.1663, 0.5909], ["N", 0.8297, 0.497, 0.5911], ["N", 0.0003, 0.8336, 0.5905], ["N", 0.9993, 0.3327, 0.5906], ["Ga", 0.1657, 0.6663, 0.5483], ["Ga", 0.3329, 0.9995, 0.5487], ["Ga", 0.1667, 0.1666, 0.5492], ["Ga", 0.3333, 0.4984, 0.5494], ["Ga", 0.5003, 0.8332, 0.5482], ["Ga", 0.5003, 0.3341, 0.549], ["Ga", 0.6649, 0.6649, 0.5486], ["Ga", 0.8329, 0.9999, 0.5487], ["Ga", 0.6662, 0.1671, 0.5487], ["Ga", 0.8327, 0.4995, 0.5489], ["Ga", 0.0003, 0.8337, 0.5487], ["Ga", 0.0008, 0.3336, 0.5487], ["N", 0.0, 0.5, 0.535], ["N", 0.1667, 0.8333, 0.535], ["N", 0.0, 0.0, 0.535], ["N", 0.1667, 0.3333, 0.535], ["N", 0.3333, 0.6667, 0.535], ["N", 0.3333, 0.1667, 0.535], ["N", 0.5, 0.5, 0.535], ["N", 0.6667, 0.8333, 0.535], ["N", 0.5, 0.0, 0.535], ["N", 0.6667, 0.3333, 0.535], ["N", 0.8333, 0.6667, 0.535], ["N", 0.8333, 0.1667, 0.535], ["Ga", 0.0, 0.5, 0.4928], ["Ga", 0.1667, 0.8333, 0.4928], ["Ga", 0.0, 0.0, 0.4928], ["Ga", 0.1667, 0.3333, 0.4928], ["Ga", 0.3333, 0.6667, 0.4928], ["Ga", 0.3333, 0.1667, 0.4928], ["Ga", 0.5, 0.5, 0.4928], ["Ga", 0.6667, 0.8333, 0.4928], ["Ga", 0.5, 0.0, 0.4928], ["Ga", 0.6667, 0.3333, 0.4928], ["Ga", 0.8333, 0.6667, 0.4928], ["Ga", 0.8333, 0.1667, 0.4928], ["N", 0.1667, 0.6667, 0.479], ["N", 0.3333, 1.0, 0.479], ["N", 0.1667, 0.1667, 0.479], ["N", 0.3333, 0.5, 0.479], ["N", 0.5, 0.8333, 0.479], ["N", 0.5, 0.3333, 0.479], ["N", 0.6667, 0.6667, 0.479], ["N", 0.8333, 1.0, 0.479], ["N", 0.6667, 0.1667, 0.479], ["N", 0.8333, 0.5, 0.479], ["N", 0.0, 0.8333, 0.479], ["N", 1.0, 0.3333, 0.479], ["Ga", 0.1667, 0.6667, 0.4368], ["Ga", 0.3333, 1.0, 0.4368], ["Ga", 0.1667, 0.1667, 0.4368], ["Ga", 0.3333, 0.5, 0.4368], ["Ga", 0.5, 0.8333, 0.4368], ["Ga", 0.5, 0.3333, 0.4368], ["Ga", 0.6667, 0.6667, 0.4368], ["Ga", 0.8333, 1.0, 0.4368], ["Ga", 0.6667, 0.1667, 0.4368], ["Ga", 0.8333, 0.5, 0.4368], ["Ga", 0.0, 0.8333, 0.4368], ["Ga", 1.0, 0.3333, 0.4368], ["N", 0.0, 0.5, 0.423], ["N", 0.1667, 0.8333, 0.423], ["N", 0.0, 0.0, 0.423], ["N", 0.1667, 0.3333, 0.423], ["N", 0.3333, 0.6667, 0.423], ["N", 0.3333, 0.1667, 0.423], ["N", 0.5, 0.5, 0.423], ["N", 0.6667, 0.8333, 0.423], ["N", 0.5, 0.0, 0.423], ["N", 0.6667, 0.3333, 0.423], ["N", 0.8333, 0.6667, 0.423], ["N", 0.8333, 0.1667, 0.423], ["Ga", 0.0, 0.5, 0.3808], ["Ga", 0.1667, 0.8333, 0.3808], ["Ga", 0.0, 0.0, 0.3808], ["Ga", 0.1667, 0.3333, 0.3808], ["Ga", 0.3333, 0.6667, 0.3808], ["Ga", 0.3333, 0.1667, 0.3808], ["Ga", 0.5, 0.5, 0.3808], ["Ga", 0.6667, 0.8333, 0.3808], ["Ga", 0.5, 0.0, 0.3808], ["Ga", 0.6667, 0.3333, 0.3808], ["Ga", 0.8333, 0.6667, 0.3808], ["Ga", 0.8333, 0.1667, 0.3808], ["N", 0.1667, 0.6667, 0.367], ["N", 0.3333, 1.0, 0.367], ["N", 0.1667, 0.1667, 0.367], ["N", 0.3333, 0.5, 0.367], ["N", 0.5, 0.8333, 0.367], ["N", 0.5, 0.3333, 0.367], ["N", 0.6667, 0.6667, 0.367], ["N", 0.8333, 1.0, 0.367], ["N", 0.6667, 0.1667, 0.367], ["N", 0.8333, 0.5, 0.367], ["N", 0.0, 0.8333, 0.367], ["N", 1.0, 0.3333, 0.367], ["H", 0.3333, 1.0, 0.345], ["H", 0.1667, 0.1667, 0.345], ["H", 0.3333, 0.5, 0.345], ["H", 0.5, 0.8333, 0.345], ["H", 0.6667, 0.6667, 0.345], ["H", 0.6667, 0.1667, 0.345], ["H", 0.8333, 0.5, 0.345], ["H", 0.0, 0.8333, 0.345], ["H", 1.0, 0.3333, 0.345], ["Ga", 0.0, 0.5027, 0.0007], ["Ga", 0.1755, 0.8357, 0.9973], ["Ga", 0.9971, 0.9938, 0.0002], ["Ga", 0.1654, 0.3291, 0.0005], ["Ga", 0.3327, 0.6628, 0.9998], ["Ga", 0.3356, 0.1678, 0.0013], ["Ga", 0.4952, 0.4985, 0.9997], ["Ga", 0.6688, 0.8322, 0.0005], ["Ga", 0.5054, 0.9997, 0.0002], ["Ga", 0.6656, 0.3312, 0.9998], ["Ga", 0.8303, 0.6623, 0.9962], ["Ga", 0.8386, 0.1678, 0.0028], ["N", 0.1689, 0.6686, 0.0136], ["N", 0.3377, 0.0012, 0.0131], ["N", 0.1657, 0.163, 0.0143], ["N", 0.3307, 0.4968, 0.0143], ["N", 0.4998, 0.8297, 0.0136], ["N", 0.4998, 0.3348, 0.0144], ["N", 0.6661, 0.6635, 0.0126], ["N", 0.8338, 0.9976, 0.0151], ["N", 0.6689, 0.1666, 0.0144], ["N", 0.8315, 0.5, 0.0133], ["N", 0.0015, 0.8256, 0.0118], ["N", 0.0039, 0.3373, 0.0145], ["Ga", 0.1672, 0.6675, 0.0555], ["Ga", 0.3335, 0.9996, 0.0556], ["Ga", 0.1664, 0.1662, 0.056], ["Ga", 0.3332, 0.4997, 0.056], ["Ga", 0.4999, 0.8326, 0.0557], ["Ga", 0.5002, 0.3339, 0.056], ["Ga", 0.6672, 0.6659, 0.0552], ["Ga", 0.8336, 0.9994, 0.0564], ["Ga", 0.6667, 0.167, 0.0561], ["Ga", 0.8329, 0.5006, 0.0553], ["Ga", 0.0002, 0.8312, 0.0546], ["Ga", 0.0012, 0.3345, 0.0563], ["N", 0.0, 0.5, 0.0698], ["N", 0.1667, 0.8333, 0.0698], ["N", 0.0, 0.0, 0.0698], ["N", 0.1667, 0.3333, 0.0698], ["N", 0.3333, 0.6667, 0.0698], ["N", 0.3333, 0.1667, 0.0698], ["N", 0.5, 0.5, 0.0698], ["N", 0.6667, 0.8333, 0.0698], ["N", 0.5, 0.0, 0.0698], ["N", 0.6667, 0.3333, 0.0698], ["N", 0.8333, 0.6667, 0.0698], ["N", 0.8333, 0.1667, 0.0698], ["Ga", 0.0, 0.5, 0.112], ["Ga", 0.1667, 0.8333, 0.112], ["Ga", 0.0, 0.0, 0.112], ["Ga", 0.1667, 0.3333, 0.112], ["Ga", 0.3333, 0.6667, 0.112], ["Ga", 0.3333, 0.1667, 0.112], ["Ga", 0.5, 0.5, 0.112], ["Ga", 0.6667, 0.8333, 0.112], ["Ga", 0.5, 0.0, 0.112], ["Ga", 0.6667, 0.3333, 0.112], ["Ga", 0.8333, 0.6667, 0.112], ["Ga", 0.8333, 0.1667, 0.112], ["N", 0.1667, 0.6667, 0.1258], ["N", 0.3333, 1.0, 0.1258], ["N", 0.1667, 0.1667, 0.1258], ["N", 0.3333, 0.5, 0.1258], ["N", 0.5, 0.8333, 0.1258], ["N", 0.5, 0.3333, 0.1258], ["N", 0.6667, 0.6667, 0.1258], ["N", 0.8333, 1.0, 0.1258], ["N", 0.6667, 0.1667, 0.1258], ["N", 0.8333, 0.5, 0.1258], ["N", 0.0, 0.8333, 0.1258], ["N", 1.0, 0.3333, 0.1258], ["Ga", 0.1667, 0.6667, 0.1679], ["Ga", 0.3333, 1.0, 0.1679], ["Ga", 0.1667, 0.1667, 0.1679], ["Ga", 0.3333, 0.5, 0.1679], ["Ga", 0.5, 0.8333, 0.1679], ["Ga", 0.5, 0.3333, 0.1679], ["Ga", 0.6667, 0.6667, 0.1679], ["Ga", 0.8333, 1.0, 0.1679], ["Ga", 0.6667, 0.1667, 0.1679], ["Ga", 0.8333, 0.5, 0.1679], ["Ga", 0.0, 0.8333, 0.1679], ["Ga", 1.0, 0.3333, 0.1679], ["N", 0.0, 0.5, 0.1817], ["N", 0.1667, 0.8333, 0.1817], ["N", 0.0, 0.0, 0.1817], ["N", 0.1667, 0.3333, 0.1817], ["N", 0.3333, 0.6667, 0.1817], ["N", 0.3333, 0.1667, 0.1817], ["N", 0.5, 0.5, 0.1817], ["N", 0.6667, 0.8333, 0.1817], ["N", 0.5, 0.0, 0.1817], ["N", 0.6667, 0.3333, 0.1817], ["N", 0.8333, 0.6667, 0.1817], ["N", 0.8333, 0.1667, 0.1817], ["Ga", 0.0, 0.5, 0.2239], ["Ga", 0.1667, 0.8333, 0.2239], ["Ga", 0.0, 0.0, 0.2239], ["Ga", 0.1667, 0.3333, 0.2239], ["Ga", 0.3333, 0.6667, 0.2239], ["Ga", 0.3333, 0.1667, 0.2239], ["Ga", 0.5, 0.5, 0.2239], ["Ga", 0.6667, 0.8333, 0.2239], ["Ga", 0.5, 0.0, 0.2239], ["Ga", 0.6667, 0.3333, 0.2239], ["Ga", 0.8333, 0.6667, 0.2239], ["Ga", 0.8333, 0.1667, 0.2239], ["N", 0.1667, 0.6667, 0.2377], ["N", 0.3333, 1.0, 0.2377], ["N", 0.1667, 0.1667, 0.2377], ["N", 0.3333, 0.5, 0.2377], ["N", 0.5, 0.8333, 0.2377], ["N", 0.5, 0.3333, 0.2377], ["N", 0.6667, 0.6667, 0.2377], ["N", 0.8333, 1.0, 0.2377], ["N", 0.6667, 0.1667, 0.2377], ["N", 0.8333, 0.5, 0.2377], ["N", 0.0, 0.8333, 0.2377], ["N", 1.0, 0.3333, 0.2377], ["H", 0.3333, 1.0, 0.2597], ["H", 0.1667, 0.1667, 0.2597], ["H", 0.3333, 0.5, 0.2597], ["H", 0.5, 0.8333, 0.2597], ["H", 0.6667, 0.6667, 0.2597], ["H", 0.6667, 0.1667, 0.2597], ["H", 0.8333, 0.5, 0.2597], ["H", 0.0, 0.8333, 0.2597], ["H", 1.0, 0.3333, 0.2597], ["Hf", 0.5234, 0.803, 0.8823], ["Ga", 0.4782, 0.8671, 0.7738], ["O", 0.4813, 0.9186, 0.8503], ["Hf", 0.8373, 0.8238, 0.6702], ["O", 0.5525, 0.7859, 0.7492], ["O", 0.8345, 0.1963, 0.6432], ["Ga", 0.1614, 0.64, 0.6622], ["Ga", 0.4979, 0.8147, 0.6574], ["O", 0.4916, 0.3839, 0.812], ["O", 0.6909, 0.8537, 0.9609], ["O", 0.0531, 0.5098, 0.797], ["O", 0.3415, 0.7621, 0.7993], ["O", 0.4666, 0.8194, 0.6968], ["O", 0.4678, 0.458, 0.646], ["Ga", 0.1888, 0.894, 0.7685], ["O", 0.997, 0.5149, 0.961], ["Ga", 0.0329, 0.7632, 0.7114], ["Ga", 0.5003, 0.3417, 0.9469], ["O", 0.6453, 0.3299, 0.9612], ["O", 0.3129, 0.3963, 0.905], ["O", 0.6593, 0.7251, 0.6979], ["Ga", 0.1428, 0.2461, 0.888], ["Ga", 0.7004, 0.3361, 0.7242], ["O", 0.835, 0.4542, 0.7506], ["O", 0.2346, 0.8338, 0.9586], ["O", 0.3494, 0.047, 0.6948], ["O", 0.3239, 0.2256, 0.8636], ["O", 0.1667, 0.1101, 0.9096], ["O", 0.857, 0.1743, 0.9636], ["O", 0.1378, 0.4872, 0.9198], ["O", 0.7074, 0.894, 0.8571], ["O", 0.1627, 0.3094, 0.9599], ["O", 0.4216, 0.605, 0.8605], ["O", 0.9684, 0.9972, 0.6438], ["Ga", 0.7761, 0.8911, 0.8215], ["O", 0.6231, 0.5506, 0.8558], ["Ga", 0.8253, 0.3457, 0.6602], ["O", 0.164, 0.1189, 0.8154], ["O", 0.5844, 0.1778, 0.742], ["O", 0.7094, 0.9335, 0.9095], ["Ga", 0.8333, 0.0652, 0.8814], ["O", 0.819, 0.3075, 0.6994], ["Ga", 0.3635, 0.2075, 0.8262], ["O", 0.9926, 0.503, 0.6453], ["Ga", 0.6634, 0.7368, 0.7702], ["O", 0.8263, 0.7262, 0.9028], ["O", 0.2647, 0.5749, 0.7474], ["Hf", 0.9316, 0.3352, 0.9324], ["Ga", 0.8897, 0.2083, 0.7209], ["O", 0.3122, 0.6292, 0.9604], ["O", 0.0228, 0.7551, 0.7519], ["O", 0.5571, 0.381, 0.9084], ["O", 0.4918, 0.9746, 0.6439], ["O", 0.8352, 0.4341, 0.911], ["Ga", 0.3137, 0.8614, 0.8303], ["O", 0.185, 0.9122, 0.8635], ["O", 0.7041, 0.618, 0.7506], ["Ga", 0.2372, 0.5312, 0.8462], ["Ga", 0.8823, 0.6139, 0.9243], ["Ga", 0.2864, 0.079, 0.8876], ["O", 0.6066, 0.7144, 0.8076], ["O", 0.3268, 0.6806, 0.6416], ["Ga", 0.704, 0.0225, 0.9443], ["O", 0.4622, 0.4793, 0.9596], ["O", 0.8749, 0.1072, 0.8142], ["Ga", 0.7189, 0.7553, 0.9314], ["Ga", 0.086, 0.94, 0.8328], ["O", 0.4366, 0.0886, 0.9073], ["Ga", 0.4129, 0.0586, 0.732], ["Ga", 0.2077, 0.3623, 0.6805], ["Ga", 0.484, 0.3254, 0.6658], ["O", 0.6144, 0.2851, 0.8529], ["O", 0.8605, 0.6614, 0.6959], ["Ga", 0.4889, 0.548, 0.8257], ["O", 0.9743, 0.2149, 0.9062], ["Ga", 0.2987, 0.6728, 0.7156], ["O", 0.6642, 0.3367, 0.6461], ["Ga", 0.0495, 0.1876, 0.8308], ["Ga", 0.0884, 0.7064, 0.8746], ["Ga", 0.8101, 0.6896, 0.8632], ["Ga", 0.6834, 0.5857, 0.7114], ["Ga", 0.6789, 0.4215, 0.8236], ["O", 0.3686, 0.1566, 0.6432], ["O", 0.1265, 0.3462, 0.8542], ["O", 0.0313, 0.2239, 0.6976], ["O", 0.1619, 0.8628, 0.807], ["Ga", 0.2304, 0.5763, 0.7849], ["O", 0.8207, 0.9048, 0.7802], ["O", 0.8972, 0.8324, 0.8353], ["O", 0.7511, 0.0385, 0.7349], ["O", 0.2108, 0.6814, 0.8519], ["Ga", 0.9418, 0.1326, 0.6623], ["O", 0.0426, 0.9272, 0.6965], ["Ga", 0.8558, 0.613, 0.7691], ["O", 0.3047, 0.4998, 0.8108], ["O", 0.74, 0.2991, 0.8057], ["Hf", 0.653, 0.2656, 0.8956], ["O", 0.0093, 0.9898, 0.9616], ["O", 0.7934, 0.9823, 0.6836], ["O", 0.2248, 0.5317, 0.687], ["O", 0.3478, 0.8896, 0.751], ["O", 0.7379, 0.1569, 0.8672], ["O", 0.5343, 0.9966, 0.9607], ["O", 0.0004, 0.0819, 0.8643], ["O", 0.7237, 0.1762, 0.9217], ["Ga", 0.8931, 0.3773, 0.7818], ["Hf", 0.6231, 0.1172, 0.831], ["Ga", 0.1702, 0.6495, 0.9403], ["O", 0.8296, 0.699, 0.6408], ["Ga", 0.4955, 0.4917, 0.8895], ["O", 0.42, 0.0763, 0.8193], ["O", 0.6453, 0.8066, 0.6425], ["O", 0.923, 0.2518, 0.7603], ["O", 0.3031, 0.2703, 0.6915], ["O", 0.2446, 0.055, 0.7446], ["Ga", 0.1577, 0.1406, 0.9479], ["Ga", 0.2934, 0.4748, 0.9394], ["Ga", 0.6488, 0.88, 0.7129], ["O", 0.7938, 0.5837, 0.805], ["O", 0.5998, 0.3995, 0.7015], ["O", 0.9161, 0.6086, 0.8601], ["O", 0.1231, 0.2928, 0.6451], ["O", 0.8028, 0.6588, 0.9555], ["O", 0.6266, 0.0099, 0.7925], ["O", 0.183, 0.8243, 0.6446], ["Ga", 0.3397, 0.9864, 0.6577], ["O", 0.1656, 0.7199, 0.6989], ["O", 0.3365, 0.1785, 0.9606], ["Ga", 0.2042, 0.089, 0.7058], ["Ga", 0.8036, 0.0664, 0.775], ["Ga", 0.3919, 0.9423, 0.9343], ["O", 0.3882, 0.8111, 0.9095], ["O", 0.5542, 0.6602, 0.9091], ["O", 0.0728, 0.7048, 0.9139]]}, "structure_after_r2scan": {"lattice_angstrom": [[9.567, 5.524, 0.0], [-9.567, 5.524, 0.0], [0.0, 0.0, 46.397]], "sites_fractional": [["Ga", 0.9977, 0.4998, 0.6041], ["Ga", 0.1646, 0.8319, 0.6047], ["Ga", 0.9976, 0.9995, 0.6047], ["Ga", 0.1638, 0.3312, 0.6063], ["Ga", 0.3311, 0.6662, 0.6024], ["Ga", 0.3355, 0.1683, 0.6042], ["Ga", 0.4972, 0.4982, 0.6075], ["Ga", 0.6655, 0.8293, 0.6036], ["Ga", 0.5003, 0.9987, 0.6036], ["Ga", 0.6621, 0.3344, 0.6056], ["Ga", 0.8303, 0.6679, 0.604], ["Ga", 0.8308, 0.1695, 0.6035], ["N", 0.1626, 0.6653, 0.5905], ["N", 0.3324, 0.9987, 0.591], ["N", 0.1667, 0.1661, 0.5917], ["N", 0.3302, 0.4973, 0.5919], ["N", 0.4996, 0.8329, 0.5899], ["N", 0.4994, 0.3347, 0.5908], ["N", 0.6606, 0.6615, 0.5903], ["N", 0.8309, 0.0015, 0.5908], ["N", 0.6638, 0.1684, 0.591], ["N", 0.8309, 0.4994, 0.5914], ["N", 0.0011, 0.8355, 0.5908], ["N", 0.0, 0.3348, 0.5907], ["Ga", 0.1658, 0.6665, 0.5484], ["Ga", 0.333, 0.9998, 0.5488], ["Ga", 0.1668, 0.1668, 0.5493], ["Ga", 0.3333, 0.4987, 0.5494], ["Ga", 0.5005, 0.8336, 0.5482], ["Ga", 0.5004, 0.3343, 0.549], ["Ga", 0.6651, 0.6651, 0.5488], ["Ga", 0.833, 0.0001, 0.5487], ["Ga", 0.6662, 0.1673, 0.5488], ["Ga", 0.8328, 0.4998, 0.5491], ["Ga", 0.0004, 0.8339, 0.5488], ["Ga", 0.0008, 0.3339, 0.5488], ["N", 0.0, 0.5, 0.535], ["N", 0.1667, 0.8333, 0.535], ["N", 0.0, 0.0, 0.535], ["N", 0.1667, 0.3333, 0.535], ["N", 0.3333, 0.6667, 0.535], ["N", 0.3333, 0.1667, 0.535], ["N", 0.5, 0.5, 0.535], ["N", 0.6667, 0.8333, 0.535], ["N", 0.5, 0.0, 0.535], ["N", 0.6667, 0.3333, 0.535], ["N", 0.8333, 0.6667, 0.535], ["N", 0.8333, 0.1667, 0.535], ["Ga", 0.0, 0.5, 0.4928], ["Ga", 0.1667, 0.8333, 0.4928], ["Ga", 0.0, 0.0, 0.4928], ["Ga", 0.1667, 0.3333, 0.4928], ["Ga", 0.3333, 0.6667, 0.4928], ["Ga", 0.3333, 0.1667, 0.4928], ["Ga", 0.5, 0.5, 0.4928], ["Ga", 0.6667, 0.8333, 0.4928], ["Ga", 0.5, 0.0, 0.4928], ["Ga", 0.6667, 0.3333, 0.4928], ["Ga", 0.8333, 0.6667, 0.4928], ["Ga", 0.8333, 0.1667, 0.4928], ["N", 0.1667, 0.6667, 0.479], ["N", 0.3333, 1.0, 0.479], ["N", 0.1667, 0.1667, 0.479], ["N", 0.3333, 0.5, 0.479], ["N", 0.5, 0.8333, 0.479], ["N", 0.5, 0.3333, 0.479], ["N", 0.6667, 0.6667, 0.479], ["N", 0.8333, 1.0, 0.479], ["N", 0.6667, 0.1667, 0.479], ["N", 0.8333, 0.5, 0.479], ["N", 0.0, 0.8333, 0.479], ["N", 1.0, 0.3333, 0.479], ["Ga", 0.1667, 0.6667, 0.4368], ["Ga", 0.3333, 1.0, 0.4368], ["Ga", 0.1667, 0.1667, 0.4368], ["Ga", 0.3333, 0.5, 0.4368], ["Ga", 0.5, 0.8333, 0.4368], ["Ga", 0.5, 0.3333, 0.4368], ["Ga", 0.6667, 0.6667, 0.4368], ["Ga", 0.8333, 1.0, 0.4368], ["Ga", 0.6667, 0.1667, 0.4368], ["Ga", 0.8333, 0.5, 0.4368], ["Ga", 0.0, 0.8333, 0.4368], ["Ga", 1.0, 0.3333, 0.4368], ["N", 0.0, 0.5, 0.423], ["N", 0.1667, 0.8333, 0.423], ["N", 0.0, 0.0, 0.423], ["N", 0.1667, 0.3333, 0.423], ["N", 0.3333, 0.6667, 0.423], ["N", 0.3333, 0.1667, 0.423], ["N", 0.5, 0.5, 0.423], ["N", 0.6667, 0.8333, 0.423], ["N", 0.5, 0.0, 0.423], ["N", 0.6667, 0.3333, 0.423], ["N", 0.8333, 0.6667, 0.423], ["N", 0.8333, 0.1667, 0.423], ["Ga", 0.0, 0.5, 0.3808], ["Ga", 0.1667, 0.8333, 0.3808], ["Ga", 0.0, 0.0, 0.3808], ["Ga", 0.1667, 0.3333, 0.3808], ["Ga", 0.3333, 0.6667, 0.3808], ["Ga", 0.3333, 0.1667, 0.3808], ["Ga", 0.5, 0.5, 0.3808], ["Ga", 0.6667, 0.8333, 0.3808], ["Ga", 0.5, 0.0, 0.3808], ["Ga", 0.6667, 0.3333, 0.3808], ["Ga", 0.8333, 0.6667, 0.3808], ["Ga", 0.8333, 0.1667, 0.3808], ["N", 0.1667, 0.6667, 0.367], ["N", 0.3333, 1.0, 0.367], ["N", 0.1667, 0.1667, 0.367], ["N", 0.3333, 0.5, 0.367], ["N", 0.5, 0.8333, 0.367], ["N", 0.5, 0.3333, 0.367], ["N", 0.6667, 0.6667, 0.367], ["N", 0.8333, 1.0, 0.367], ["N", 0.6667, 0.1667, 0.367], ["N", 0.8333, 0.5, 0.367], ["N", 0.0, 0.8333, 0.367], ["N", 1.0, 0.3333, 0.367], ["H", 0.3333, 1.0, 0.345], ["H", 0.1667, 0.1667, 0.345], ["H", 0.3333, 0.5, 0.345], ["H", 0.5, 0.8333, 0.345], ["H", 0.6667, 0.6667, 0.345], ["H", 0.6667, 0.1667, 0.345], ["H", 0.8333, 0.5, 0.345], ["H", 0.0, 0.8333, 0.345], ["H", 1.0, 0.3333, 0.345], ["Ga", 0.0013, 0.5045, 0.0011], ["Ga", 0.1772, 0.8374, 0.9979], ["Ga", 0.9987, 0.9958, 0.0002], ["Ga", 0.1669, 0.3313, 0.0007], ["Ga", 0.3341, 0.6647, 0.0002], ["Ga", 0.3368, 0.1696, 0.0013], ["Ga", 0.4965, 0.5003, 0.9998], ["Ga", 0.6704, 0.8346, 0.0003], ["Ga", 0.5067, 0.0016, 0.0004], ["Ga", 0.6667, 0.3335, 0.9999], ["Ga", 0.8319, 0.6646, 0.9964], ["Ga", 0.84, 0.17, 0.0028], ["N", 0.1704, 0.6704, 0.0138], ["N", 0.3393, 0.0033, 0.0132], ["N", 0.1672, 0.165, 0.0143], ["N", 0.332, 0.4986, 0.0145], ["N", 0.5016, 0.8318, 0.0136], ["N", 0.5008, 0.3365, 0.0144], ["N", 0.6676, 0.6659, 0.0125], ["N", 0.8354, 0.9998, 0.0149], ["N", 0.6704, 0.1687, 0.0144], ["N", 0.8329, 0.5021, 0.0133], ["N", 0.003, 0.8278, 0.0119], ["N", 0.0054, 0.3391, 0.0145], ["Ga", 0.1673, 0.6677, 0.0557], ["Ga", 0.3337, 1.0, 0.0556], ["Ga", 0.1665, 0.1664, 0.056], ["Ga", 0.3332, 0.4997, 0.0561], ["Ga", 0.5002, 0.8329, 0.0557], ["Ga", 0.5002, 0.3341, 0.056], ["Ga", 0.6673, 0.6663, 0.0552], ["Ga", 0.8337, 0.9996, 0.0564], ["Ga", 0.6668, 0.1672, 0.0561], ["Ga", 0.8329, 0.5009, 0.0554], ["Ga", 0.0003, 0.8314, 0.0547], ["Ga", 0.0013, 0.3347, 0.0563], ["N", 0.0, 0.5, 0.0698], ["N", 0.1667, 0.8333, 0.0698], ["N", 0.0, 0.0, 0.0698], ["N", 0.1667, 0.3333, 0.0698], ["N", 0.3333, 0.6667, 0.0698], ["N", 0.3333, 0.1667, 0.0698], ["N", 0.5, 0.5, 0.0698], ["N", 0.6667, 0.8333, 0.0698], ["N", 0.5, 0.0, 0.0698], ["N", 0.6667, 0.3333, 0.0698], ["N", 0.8333, 0.6667, 0.0698], ["N", 0.8333, 0.1667, 0.0698], ["Ga", 0.0, 0.5, 0.112], ["Ga", 0.1667, 0.8333, 0.112], ["Ga", 0.0, 0.0, 0.112], ["Ga", 0.1667, 0.3333, 0.112], ["Ga", 0.3333, 0.6667, 0.112], ["Ga", 0.3333, 0.1667, 0.112], ["Ga", 0.5, 0.5, 0.112], ["Ga", 0.6667, 0.8333, 0.112], ["Ga", 0.5, 0.0, 0.112], ["Ga", 0.6667, 0.3333, 0.112], ["Ga", 0.8333, 0.6667, 0.112], ["Ga", 0.8333, 0.1667, 0.112], ["N", 0.1667, 0.6667, 0.1258], ["N", 0.3333, 1.0, 0.1258], ["N", 0.1667, 0.1667, 0.1258], ["N", 0.3333, 0.5, 0.1258], ["N", 0.5, 0.8333, 0.1258], ["N", 0.5, 0.3333, 0.1258], ["N", 0.6667, 0.6667, 0.1258], ["N", 0.8333, 1.0, 0.1258], ["N", 0.6667, 0.1667, 0.1258], ["N", 0.8333, 0.5, 0.1258], ["N", 0.0, 0.8333, 0.1258], ["N", 1.0, 0.3333, 0.1258], ["Ga", 0.1667, 0.6667, 0.1679], ["Ga", 0.3333, 1.0, 0.1679], ["Ga", 0.1667, 0.1667, 0.1679], ["Ga", 0.3333, 0.5, 0.1679], ["Ga", 0.5, 0.8333, 0.1679], ["Ga", 0.5, 0.3333, 0.1679], ["Ga", 0.6667, 0.6667, 0.1679], ["Ga", 0.8333, 1.0, 0.1679], ["Ga", 0.6667, 0.1667, 0.1679], ["Ga", 0.8333, 0.5, 0.1679], ["Ga", 0.0, 0.8333, 0.1679], ["Ga", 1.0, 0.3333, 0.1679], ["N", 0.0, 0.5, 0.1817], ["N", 0.1667, 0.8333, 0.1817], ["N", 0.0, 0.0, 0.1817], ["N", 0.1667, 0.3333, 0.1817], ["N", 0.3333, 0.6667, 0.1817], ["N", 0.3333, 0.1667, 0.1817], ["N", 0.5, 0.5, 0.1817], ["N", 0.6667, 0.8333, 0.1817], ["N", 0.5, 0.0, 0.1817], ["N", 0.6667, 0.3333, 0.1817], ["N", 0.8333, 0.6667, 0.1817], ["N", 0.8333, 0.1667, 0.1817], ["Ga", 0.0, 0.5, 0.2239], ["Ga", 0.1667, 0.8333, 0.2239], ["Ga", 0.0, 0.0, 0.2239], ["Ga", 0.1667, 0.3333, 0.2239], ["Ga", 0.3333, 0.6667, 0.2239], ["Ga", 0.3333, 0.1667, 0.2239], ["Ga", 0.5, 0.5, 0.2239], ["Ga", 0.6667, 0.8333, 0.2239], ["Ga", 0.5, 0.0, 0.2239], ["Ga", 0.6667, 0.3333, 0.2239], ["Ga", 0.8333, 0.6667, 0.2239], ["Ga", 0.8333, 0.1667, 0.2239], ["N", 0.1667, 0.6667, 0.2377], ["N", 0.3333, 1.0, 0.2377], ["N", 0.1667, 0.1667, 0.2377], ["N", 0.3333, 0.5, 0.2377], ["N", 0.5, 0.8333, 0.2377], ["N", 0.5, 0.3333, 0.2377], ["N", 0.6667, 0.6667, 0.2377], ["N", 0.8333, 1.0, 0.2377], ["N", 0.6667, 0.1667, 0.2377], ["N", 0.8333, 0.5, 0.2377], ["N", 0.0, 0.8333, 0.2377], ["N", 1.0, 0.3333, 0.2377], ["H", 0.3333, 1.0, 0.2597], ["H", 0.1667, 0.1667, 0.2597], ["H", 0.3333, 0.5, 0.2597], ["H", 0.5, 0.8333, 0.2597], ["H", 0.6667, 0.6667, 0.2597], ["H", 0.6667, 0.1667, 0.2597], ["H", 0.8333, 0.5, 0.2597], ["H", 0.0, 0.8333, 0.2597], ["H", 1.0, 0.3333, 0.2597], ["Hf", 0.5277, 0.8118, 0.8824], ["Ga", 0.4803, 0.8756, 0.7741], ["O", 0.483, 0.9288, 0.8512], ["Hf", 0.8393, 0.8287, 0.6705], ["O", 0.5553, 0.7953, 0.7496], ["O", 0.8365, 0.201, 0.6434], ["Ga", 0.1632, 0.6455, 0.6626], ["Ga", 0.4993, 0.8197, 0.6577], ["O", 0.4922, 0.391, 0.812], ["O", 0.6932, 0.8596, 0.9608], ["O", 0.0552, 0.5178, 0.797], ["O", 0.3446, 0.7717, 0.8], ["O", 0.4685, 0.8255, 0.697], ["O", 0.4693, 0.4633, 0.6462], ["Ga", 0.1915, 0.9054, 0.7691], ["O", 0.0008, 0.5178, 0.9614], ["Ga", 0.0363, 0.7717, 0.7119], ["Ga", 0.5017, 0.3454, 0.9468], ["O", 0.6478, 0.3372, 0.9614], ["O", 0.3165, 0.404, 0.905], ["O", 0.661, 0.7322, 0.6984], ["Ga", 0.1477, 0.2541, 0.8878], ["Ga", 0.7047, 0.3456, 0.7242], ["O", 0.8385, 0.4641, 0.7506], ["O", 0.238, 0.8384, 0.9591], ["O", 0.3515, 0.0527, 0.6953], ["O", 0.3273, 0.2333, 0.8636], ["O", 0.1696, 0.117, 0.9095], ["O", 0.8585, 0.1796, 0.9635], ["O", 0.1412, 0.4938, 0.9199], ["O", 0.71, 0.9048, 0.8569], ["O", 0.1644, 0.3131, 0.96], ["O", 0.4256, 0.6147, 0.8606], ["O", 0.9701, 0.0015, 0.6441], ["Ga", 0.7791, 0.8996, 0.8214], ["O", 0.6248, 0.5571, 0.8559], ["Ga", 0.8272, 0.3504, 0.6603], ["O", 0.1667, 0.1274, 0.8156], ["O", 0.5878, 0.1895, 0.7425], ["O", 0.7138, 0.9418, 0.9093], ["Ga", 0.8382, 0.0747, 0.8813], ["O", 0.8222, 0.3148, 0.6995], ["Ga", 0.3649, 0.2142, 0.826], ["O", 0.9949, 0.5074, 0.6456], ["Ga", 0.6661, 0.7463, 0.7703], ["O", 0.8283, 0.732, 0.9026], ["O", 0.2713, 0.5874, 0.748], ["Hf", 0.935, 0.3414, 0.9324], ["Ga", 0.8932, 0.2156, 0.7209], ["O", 0.3138, 0.6326, 0.9609], ["O", 0.0263, 0.7657, 0.7523], ["O", 0.5603, 0.3886, 0.9085], ["O", 0.493, 0.9792, 0.6443], ["O", 0.8386, 0.4412, 0.9111], ["Ga", 0.3158, 0.8713, 0.8307], ["O", 0.1883, 0.9207, 0.8639], ["O", 0.7075, 0.6271, 0.7512], ["Ga", 0.2415, 0.5413, 0.8465], ["Ga", 0.8845, 0.6208, 0.9241], ["Ga", 0.2906, 0.0875, 0.8877], ["O", 0.6107, 0.7222, 0.8078], ["O", 0.3285, 0.6851, 0.642], ["Ga", 0.7055, 0.0288, 0.944], ["O", 0.4628, 0.4817, 0.9598], ["O", 0.8798, 0.1181, 0.8141], ["Ga", 0.7233, 0.7629, 0.9313], ["Ga", 0.0877, 0.9491, 0.8333], ["O", 0.4394, 0.097, 0.9078], ["Ga", 0.416, 0.0697, 0.7328], ["Ga", 0.2107, 0.3686, 0.6803], ["Ga", 0.485, 0.3312, 0.6661], ["O", 0.6165, 0.2919, 0.8527], ["O", 0.8626, 0.6695, 0.697], ["Ga", 0.4918, 0.5564, 0.8257], ["O", 0.979, 0.2221, 0.9062], ["Ga", 0.3004, 0.6796, 0.7156], ["O", 0.6656, 0.3405, 0.6464], ["Ga", 0.0538, 0.1985, 0.8306], ["Ga", 0.0923, 0.7154, 0.8751], ["Ga", 0.812, 0.6949, 0.8628], ["Ga", 0.6846, 0.5929, 0.7121], ["Ga", 0.6779, 0.4254, 0.8229], ["O", 0.3699, 0.1613, 0.6436], ["O", 0.1328, 0.3557, 0.8543], ["O", 0.035, 0.231, 0.6978], ["O", 0.1631, 0.8723, 0.8074], ["Ga", 0.2332, 0.5867, 0.7854], ["O", 0.8235, 0.914, 0.7803], ["O", 0.8991, 0.8407, 0.8357], ["O", 0.7537, 0.0473, 0.7351], ["O", 0.2152, 0.6911, 0.8526], ["Ga", 0.9447, 0.138, 0.6626], ["O", 0.0464, 0.9352, 0.6969], ["Ga", 0.8597, 0.6225, 0.7695], ["O", 0.308, 0.5099, 0.811], ["O", 0.7413, 0.3051, 0.8053], ["Hf", 0.6562, 0.2736, 0.8956], ["O", 0.0116, 0.9935, 0.9616], ["O", 0.7972, 0.9885, 0.6842], ["O", 0.2262, 0.5369, 0.6874], ["O", 0.3509, 0.9017, 0.7519], ["O", 0.7438, 0.1674, 0.8671], ["O", 0.5368, 0.0028, 0.9608], ["O", 0.005, 0.0912, 0.864], ["O", 0.726, 0.1834, 0.9217], ["Ga", 0.8954, 0.3857, 0.7817], ["Hf", 0.6263, 0.1239, 0.8313], ["Ga", 0.1735, 0.6551, 0.9406], ["O", 0.8314, 0.7023, 0.6415], ["Ga", 0.499, 0.4999, 0.8897], ["O", 0.4225, 0.0837, 0.8195], ["O", 0.6475, 0.8128, 0.643], ["O", 0.9271, 0.2611, 0.7602], ["O", 0.307, 0.2781, 0.6918], ["O", 0.2476, 0.0667, 0.7451], ["Ga", 0.1591, 0.1445, 0.9478], ["Ga", 0.2953, 0.4793, 0.9396], ["Ga", 0.6514, 0.8881, 0.7132], ["O", 0.7966, 0.5892, 0.8053], ["O", 0.6022, 0.4071, 0.7016], ["O", 0.9206, 0.6172, 0.8606], ["O", 0.1256, 0.2976, 0.6452], ["O", 0.8069, 0.6652, 0.9557], ["O", 0.63, 0.0165, 0.793], ["O", 0.1854, 0.8292, 0.6451], ["Ga", 0.3417, 0.9921, 0.6583], ["O", 0.167, 0.7256, 0.6993], ["O", 0.338, 0.1816, 0.9606], ["Ga", 0.2073, 0.0972, 0.7062], ["Ga", 0.8074, 0.0763, 0.7751], ["Ga", 0.3943, 0.9493, 0.9346], ["O", 0.394, 0.8198, 0.9099], ["O", 0.5581, 0.6682, 0.9093], ["O", 0.0759, 0.7115, 0.9144]]}, "definitions": "The barrier for holes is the channel's valence edge less the insulator's, and that for electrons is the insulator's conduction edge less the channel's. By our own rule, the glass's valence edge passes over one filled level for every 20 anions, which in oxides usually puts it 0.2 to 0.7 eV under the highest, and with nitrogen can put it further. Its conduction edge passes over up to as many empty levels that are spread over fewer than ten atoms.", "run_times": ["r²SCAN and HSE06 on the channel's crystal (4 atoms): 11 s on 16 vCPUs (Intel Xeon).", "melt, quench and vibrations of the glass with PET-MAD, 6 runs (120 atoms): 2,593 to 2,874 s each on 4 vCPUs (AMD EPYC).", "r²SCAN relaxation of the glass in the DFT code, 6 runs (120 atoms): 208 to 909 s each on 16 vCPUs (AMD EPYC, Intel Xeon).", "levels of the glass in the DFT code, once with HSE06 and twice with dielectric-dependent PBE0, 6 runs (120 atoms): 415 to 1,217 s each on 16 vCPUs (AMD EPYC, Intel Xeon).", "melt and quench of the insulator on the channel with PET-MAD, 10 runs (302 atoms): 1,265 to 1,930 s each on 16 vCPUs (AMD EPYC).", "r²SCAN relaxation of the stack in the DFT code, 10 runs (392 atoms): 365 to 1,472 s each on 16 vCPUs (AMD EPYC, Intel Xeon)."]}